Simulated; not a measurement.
{"formula": "LiTl2ScCl6", "space_group": "Fm-3m", "property": "Bader charges", "method": {"name": "r²SCAN+rVV10, with Bader's analysis of the density", "program": "our DFT code", "known_error": "In our tests on over 100 crystals, our DFT code's and VASP's mean charges of an element differed by 0.01 e in the median, and by about 0.3 e at most, in perchlorates, where our DFT code's match a calculation with all the electrons."}, "notes": ["A Bader charge is not an oxidation state: in a salt it's usually smaller, and in an alloy it also counts how the atoms share the space.", "Our own script averages the atoms' charges, and gives any maximum of the density on a bond between two like atoms of a non-metal or metalloid to those atoms.", "The values leave out spin–orbit coupling.", "The remaining notes are on the crystal's structure and ground state.", "The gap of a halide in r²SCAN+rVV10 is typically 25 to 35% too narrow, by our tests."], "structure": {"cell": {"a": 9.924}, "sites": [["Li", "4a", 0, 0, 0], ["Tl", "8c", 0.25, 0.25, 0.25], ["Sc", "4b", 0.5, 0.5, 0.5], ["Cl", "24e", 0.2514, 0, 0]], "relaxed_in": "r²SCAN+rVV10", "starting_structure": "a calculated one from the Materials Project"}, "values": {"mean_charges_e": {"Li": 0.91, "Tl": 0.81, "Sc": 2.01, "Cl": -0.76}, "mean_basin_volumes_Å3": {"Li": 3.5, "Tl": 30.5, "Sc": 9.4, "Cl": 28.4}}, "ground_state": {"method": "r²SCAN+rVV10", "program": "our DFT code", "energy_above_hull_meV_per_atom": 0, "magnetic_order": "none"}, "run_times": {"this_property": ["Our DFT code, r²SCAN+rVV10 single point with Bader charges (10 atoms, 6×6×6 k-mesh): 16 s on 4 vCPUs (Intel Xeon)."]}}